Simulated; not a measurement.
{"formula": "Tl3VSe4", "space_group": "I-43m", "property": "doping limits", "method": {"name": "r²SCAN+rVV10 supercells of the charged native defects, at one k-point, corrected for their size, and set against HSE06's band edges", "program": "VASP 6.6.1, with our DFT code for the band edges and the permittivity, and pydefect 0.10.1 for the correction", "known_error": "Where two crystals' limits differed by 0.75 eV or more, the one with the lower value had reached the higher measured carrier density in 26 of 26 p-type pairs, mostly against three oxides, and 36 of 47 n-type ones, and in wide gaps the limits can be too hopeful by 0.7 eV or more."}, "notes": ["A limit is the Fermi level at which the first of these native defects costs nothing, and says nothing of whether a dopant dissolves or is shallow.", "The remaining notes are on the crystal's structure and ground state.", "The gap in r²SCAN+rVV10 is typically 20 to 30% too narrow, by our tests."], "values": {"host_band_gap_eV": 2.3, "p_type_limit_above_valence_band_eV": null, "n_type_limit_below_conduction_band_eV": null, "growth_for_these_limits": "the best for each doping"}, "structure": {"cell": {"a": 7.729}, "sites": [["Tl", "6b", 0, 0.5, 0.5], ["V", "2a", 0, 0, 0], ["Se", "8c", 0.1703, 0.1703, 0.1703]], "relaxed_in": "r²SCAN+rVV10", "starting_structure": "a calculated one from the Materials Project"}, "ground_state": {"method": "r²SCAN+rVV10", "program": "our DFT code", "energy_above_hull_meV_per_atom": 0, "magnetic_order": "none"}, "notes_on_the_results": {"notes": ["The limits are from vacancies of Tl, V and Se; the vacancy of a whole VSe₄ ion; interstitial Tl, V and Se; the antisites Se on V, Se on Tl, V on Se, V on Tl and Tl on Se. Net charges are in brackets, with any spin. With its electrons paired, each is taken at its usual charges, or, if it has none, at growing charges of both signs, up to one that is too great for it, and beyond 4 only as far as its ions' full charges lead. Unpaired electrons are tried where one of those states has a level for them. A listed state needn't be the defect's stable one anywhere in the gap, and at a high charge may include carriers that the host traps beside it. No molecular ion was calculated as an interstitial. The supercell has 48 atoms, and its images lie 10.9 Å apart. There, at one mean-value k-point, away from Γ, VASP relaxed 93 defect structures with PBEsol, and then, with r²SCAN+rVV10, each defect's best at each charge that it held. A relaxation stops, often at its first step in the second functional, once it is predicted to gain under 4 meV more in the first or 8 meV in the second, and that gain is counted. One that runs out of steps may have up to 50 meV left. The size correction (after Kumagai and Oba) uses a static permittivity of 21.", "Aligned by the mean electrostatic potential, HSE06's valence-band top lies 0.17 eV below r²SCAN+rVV10's, and its conduction-band bottom 0.37 eV above r²SCAN+rVV10's, whose gap is 1.76 eV with the supercell's settings. These values leave out spin–orbit coupling, which narrows the ground state's gap by 0.02 eV. The chemical potentials are bounded by the crystal's competing phases, calculated in our DFT code with r²SCAN+rVV10 at 0 K. Any lower form of its own formula is ignored.", "p-type limit: not settled, since the whole cell rearranged around one form of Se on V (3+), Se on V (4+), one form of Se on Tl (2+, spin 1/2) and V on Tl (4+), which might pin first. The structures that did settle put it at 0.23 eV or more, counted from the valence-band top into the gap. With the Fermi level at that value, the VSe₄ vacancy (3+) costs nothing. This is with chemical potentials, counted from the elements at 0 K, of −0.83 eV for Tl, −2.57 eV for V and 0.00 eV for Se, in equilibrium with elemental Se and solid V₅Se₈ from the Materials Project.", "In that growth, with the Fermi level at the valence-band top, the formation energies, in the order in which the donors would pin it, are −0.70 eV for the VSe₄ vacancy (3+), −0.54 eV for interstitial Tl (3+), −0.31 eV for Se on V (3+), −0.10 eV for interstitial Tl (2+, spin 1/2), 0.21 eV for Se on V (2+, spin 1/2), 0.41 eV for Tl on Se (3+), 0.33 eV for Tl on Se (2+, spin 1/2), 0.74 eV for interstitial V (4+, spin 1/2), 0.71 eV for Se on Tl (3+), 1.21 eV for interstitial V (5+), 0.52 eV for Se on Tl (2+, spin 1/2), 0.39 eV for Se on Tl (+), 0.42 eV for interstitial Tl (+), 1.00 eV for the Se vacancy (2+), 0.68 eV for Se on V (+), 1.34 eV for the Se vacancy (+, spin 1/2), 1.40 eV for Tl on Se (+, spin 1), 2.88 eV for V on Se (2+, spin 3/2) and 4.69 eV for V on Se (+, spin 1). Where a defect costs more at a greater charge, by these energies it never takes that charge with the Fermi level in the gap. For a lower form of V on Se (+, spin 1), V on Se (3+), V on Se (5+) and V on Se (7+) there is only a rough estimate from PBEsol, by which each would pin the Fermi level later. Around the VSe₄ vacancy (3+), its 6 nearest Tl (at first 3.86 Å away) move by 0.1 to 0.4 Å outwards, counted from where the ion's middle was.", "n-type limit: not settled, since the whole cell rearranged around Se on V (5−), which might pin first. The structures that did settle put it at 0.30 eV or more, counted from the conduction-band bottom into the gap. With the Fermi level at that value, the Tl vacancy (−) costs nothing. This is with chemical potentials, counted from the elements at 0 K, of −0.34 eV for Tl, −1.68 eV for V and −0.59 eV for Se, in equilibrium with solid Tl₂Se (structure by analogy) and solid V₃Se₄ from the Materials Project. The limit depends on how stable solid Tl₂Se really is, for which only a predicted structure was used.", "In that growth, with the Fermi level at the conduction-band bottom, the formation energies, in the order in which the acceptors would pin it, are −0.30 eV for the Tl vacancy (−), −0.73 eV for the V vacancy (5−), −0.02 eV for the V vacancy (4−, spin 1/2), 0.39 eV for interstitial Se (3−, spin 3/2), 0.68 eV for Se on V (3−), 0.76 eV for interstitial Se (2−, spin 1), 1.29 eV for Se on V (2−, spin 1/2), 2.02 eV for Tl on Se (2−, spin 1/2), 3.41 eV for Tl on Se (3−), 1.30 eV for interstitial Se (−, spin 1/2), 1.85 eV for Se on V (−), 1.91 eV for the Se vacancy (−, spin 3/2), 5.94 eV for V on Se (3−), 2.21 eV for Tl on Se (−, spin 1), 4.44 eV for V on Se (2−, spin 1/2) and 5.48 eV for V on Se (−). Where a defect costs more at a greater charge, by these energies it never takes that charge with the Fermi level in the gap. For a lower form of V on Se (3−), a lower form of V on Se (2−, spin 1/2) and V on Se (4−) there is only a rough estimate from PBEsol, by which each would pin the Fermi level later. Around the Tl vacancy (−), its 8 nearest Se (at first 3.16 to 3.84 Å away) move about 0.05 Å outwards.", "The Se vacancy (2−) and Se on V (7−) are left out, since each doesn't hold that charge here, and gives electrons to the conduction band or to distant atoms. Whether a defect holds a charge was tested only in PBEsol or r²SCAN, so a state that is left out might be held with the Fermi level between r²SCAN's band edge and HSE06's. One of the runs for V on Se (2+, spin 3/2) gave no usable energy, so a cheaper form may have been missed. A hole or an electron in a wide orbital that is made of a band's own states is taken to move with that band's edge from r²SCAN to HSE06. The formation energies above include that change, which is 0.17 eV for Se on Tl (2+, spin 1/2), 0.37 eV for the Se vacancy (−, spin 3/2), 0.37 eV for interstitial Se (2−, spin 1), 0.37 eV for interstitial Se (−, spin 1/2), 0.37 eV for interstitial Se (3−, spin 3/2), 0.74 eV for V on Se (−), 0.37 eV for V on Se (2−, spin 1/2), 0.37 eV for Tl on Se (−, spin 1), 1.48 eV for Tl on Se (3−) and 0.74 eV for Tl on Se (2−, spin 1/2)."]}, "run_times": {"this_property": ["Our DFT code, r²SCAN single point, 2 runs (8 atoms): 6 s (4×4×4 k-mesh) and 10 s (6×6×6 k-mesh) on 4 vCPUs (AMD EPYC).", "Our DFT code, r²SCAN single point with band energies, 2 runs (8 atoms, 4×4×4 k-mesh): 10 s (bands at 19 k-points) and 11 s (bands at 7 k-points) on 4 vCPUs (AMD EPYC).", "Our DFT code, HSE06 single point (8 atoms, 4×4×4 k-mesh): 25 s on 16 vCPUs (Intel Xeon).", "Our DFT code, r²SCAN single point with band energies (8 atoms, 5×5×5 k-mesh, bands at 4 k-points): 14 s on 4 vCPUs (Intel Xeon).", "Our DFT code, r²SCAN DFPT Γ-point phonons, permittivity and Born charges with their ground state (8 atoms, 4×4×4 k-mesh, further k-points of its own for the field's response): 1.7 min on 4 vCPUs (Intel Xeon).", "pydefect, finite-size charge corrections, 137 runs: 1 to 3 s each on 4 vCPUs, summing to 3.6 min.", "Its runs, timed or not, include those on the perfect crystal, and any on an element, but not those behind its hull of competing phases."]}}